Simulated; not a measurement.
{"formula": "RbCuSb2Cl8", "space_group": "P-1", "property": "relaxed structure and formation energy", "method": {"name": "r²SCAN+rVV10", "program": "dft"}, "notes": ["The values with spin–orbit coupling rest on a further run, with no atom moved. All the others leave it out.", "The hull is built from a list of measured and predicted phases of these elements, in the same method. Most of those were relaxed by a learned potential and then loosely by DFT, which in a few left the potential's cell as it was.", "In our tests the cohesive energies of 22 transition metals missed by 0.4 eV per atom on average, and a compound carries its elements' errors in proportion.", "A label such as Cl1 counts that element's sites, in the structure's order.", "The formation energy is relative to bcc Rb, fcc Cu, rhombohedral Sb and Cl₂ molecules.", "Our list of phases has no other structure of this formula, so none was compared.", "r²SCAN binds monovalent Cu in halides too weakly against divalent Cu and the metal, by 0.3 to 0.5 eV for each Cu atom in our tests against measurement. So it makes the real CuCl, CuBr and CuI unstable, and halides with less Cu too stable.", "r²SCAN+rVV10 puts Cu's and Ag's filled d levels too high, so such a compound's gap is typically 1 to 2 eV too narrow, and can close.", "With spin–orbit coupling a gap in r²SCAN+rVV10 is usually too narrow, so it needn't be nearer the real one than the gap without."], "values": {"formation_energy_eV_per_atom": -1.203, "energy_above_hull_meV_per_atom": 42, "cohesive_energy_eV_per_atom": 2.96, "band_gap_eV": 2.09, "gap_is_direct": true, "least_direct_gap_eV": 2.09, "density_g_per_cm3": 3.21, "volume_Å3_per_atom": 29.19, "magnetic_order": "none", "formation_energy_with_spin_orbit_eV_per_atom": -1.197, "band_gap_with_spin_orbit_eV": 1.97, "least_direct_gap_with_spin_orbit_eV": 1.97, "dimensions_of_bonding": 3, "is_polar": false, "nearest_neighbours_Å": {"Cu–Cl": 2.12, "Sb–Cl": 2.42, "Rb–Cl": 3.19}, "neighbours": {"Rb": "8 Cl at 3.19 to 3.47 Å [RbCl₈ cube]", "Cu": "4 Cl (2 at 2.12 and 2 at 3.22 Å, the nearest two 180° apart) [CuCl₄, flat, with angles of 88, 92 and 180°; 2 more Cl at 3.57 Å]", "Sb": "5 Cl (3 at 2.42 to 2.44 and 2 at 2.99 to 3.14 Å) [SbCl₃ trigonal pyramid; 1 more Cl at 3.38 Å]", "Cl1": "1 Sb at 2.42 Å, 1 Rb at 3.19 Å and 1 Cu at 3.22 Å", "Cl2": "2 Sb at 2.43 and 3.14 Å and 1 Rb at 3.33 Å", "Cl3": "1 Cu at 2.12 Å, 1 Sb at 2.99 Å and 1 Rb at 3.30 Å", "Cl4": "1 Sb at 2.44 Å and 1 Rb at 3.47 Å"}, "lowest_mixture_of_other_formulas": [{"formula": "RbSb2Cl7", "space_group": "P-1", "share_of_atoms": 0.833, "formation_energy_eV_per_atom": -1.367, "structure_is_by_analogy": true}, {"formula": "Cu3Cl4", "space_group": "I-42m", "share_of_atoms": 0.146, "formation_energy_eV_per_atom": -0.725, "structure_is_from": "OQMD"}, {"formula": "Cu", "share_of_atoms": 0.021}], "energy_above_that_mixture_meV_per_atom": 42}, "structure": {"cell": {"a": 6.879, "b": 7.615, "c": 7.826, "alpha": 101.02, "beta": 106.12, "gamma": 110.23}, "sites": [["Rb", "1a", 0, 0, 0], ["Cu", "1f", 0.5, 0, 0.5], ["Sb", "2i", 0.2807, 0.521, 0.729], ["Cl", "2i", -0.0254, 0.3271, 0.8053], ["Cl", "2i", 0.0952, 0.7347, 0.6685], ["Cl", "2i", 0.412, 0.2183, 0.4138], ["Cl", "2i", 0.5017, 0.7458, 0.0489]], "relaxed_in": "r²SCAN+rVV10", "before_relaxation": {"source": "a calculated one from the Alexandria database", "space_group": "P-1", "cell": {"a": 7.354, "b": 7.778, "c": 8.265, "alpha": 98.41, "beta": 108.24, "gamma": 108.32}, "sites": [["Rb", "1a", 0, 0, 0], ["Cu", "1f", 0.5, 0, 0.5], ["Sb", "2i", 0.2814, 0.5394, 0.7326], ["Cl", "2i", 0.0111, 0.3466, 0.8158], ["Cl", "2i", 0.0873, 0.7372, 0.659], ["Cl", "2i", 0.4174, 0.2076, 0.391], ["Cl", "2i", 0.4893, 0.7421, 0.0307]]}}, "notes_on_the_results": {"notes": ["DFT reaches this structure both by itself and after a learned potential has taken the relaxation's first steps. No distortion of lower symmetry was looked for, except any that an order of spins or orbitals brings, so the crystal may be unstable against one.", "Through its 4 Cl, Cu shares corners with 4 Sb. Through its 5 Cl, Sb shares an edge with 1 Sb, and corners with 2 Cu. That count leaves out Rb.", "No moments survive from a start with parallel spins.", "The band gap is direct, at the zone-boundary point k = (0, 0.5, 0). Here k is in the reciprocal axes of the conventional cell."], "on_the_method": {"known_error": "On compounds with a large volume per atom in our tests, it missed measured formation enthalpies by 0.06 eV per atom and volumes by 1.7% on average. Its competing phases and elements may have used any of our builds. Put on one zero, their energies agreed within 0.13 meV per atom in nine of ten, but about one magnetic run in fifty ended in another state."}}, "run_times": {"relaxation_and_ground_state": ["The learned potential PET-MAD, first guess at the structure, which DFT may not use (12 atoms): 14 s on 4 vCPUs (AMD EPYC).", "r²SCAN+rVV10 single point, 3 runs (12 atoms): from 6 s (36 k-points, spin-polarised) to 14 s (120 k-points) on 16 vCPUs (Intel Xeon), summing to 27 s.", "r²SCAN+rVV10 single point (12 atoms, 3×3×3 k-mesh): 17 s on 4 vCPUs (Intel Xeon).", "r²SCAN+rVV10 relaxation, 3 runs (12 atoms): from 8 s (36 k-points, 7 steps) to 19 s (3×3×3 k-mesh, 8 steps) on 16 vCPUs, summing to 36 s.", "r²SCAN+rVV10 single point with band energies, 3 runs (12 atoms, 36 k-points): from 11 s (bands at 125 k-points) to 35 s (bands at 38 k-points) on 16 vCPUs (Intel Xeon), summing to 58 s.", "r²SCAN+rVV10+SOC single point with band energies, 2 runs (12 atoms, 3×3×3 k-mesh): 8 s (with a search for the band edges over many further k-points) and 9 s (bands at 13 k-points) on 16 vCPUs (AMD EPYC).", "Together these used 39 vCPU-minutes."]}}